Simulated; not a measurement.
{"formula": "ScTi3Ni4", "space_group": "R-3m", "property": "magnetic ground state among collinear orders", "method": {"name": "r²SCAN", "program": "dft", "known_error": "On metals of V to Ni other than oxides and halides in our tests, it told rightly whether a magnet has a net moment or is an antiferromagnet in 82 of 96, made strong magnets' net moments 14% too large on average, and gave moments to 13 of 22 that have no magnetic order. Its competing phases and elements may have used any of our builds. Put on one zero, their energies agreed within 0.13 meV per atom in nine of ten, but about one magnetic run in fifty ended in another state."}, "notes": ["The moments are spins alone, and a site's is that within a sphere whose radius is about 0.4 of its atom's shortest bond.", "A label such as Ti1 counts that element's sites, in the structure's order.", "The polarisation is averaged over about 0.1 eV.", "Moments that are too large can reverse the polarisation's sign, as they do in iron.", "In our tests r²SCAN made most magnetic metals' net moments too large, a few by over half. A weak moment can be several times too large, and even a large one may not be real."], "caution": "Some of these results are doubtful; see the notes after them.", "structure": {"cell": {"a": 4.207, "c": 22.13}, "sites": [["Sc", "3a", 0, 0, 0], ["Ti", "3b", 0, 0, 0.5], ["Ti", "6c", 0, 0, 0.2498], ["Ni", "6c", 0, 0, 0.1309], ["Ni", "6c", 0, 0, 0.3935]], "relaxed_in": "r²SCAN", "starting_structure": "a calculated one from the Alexandria database"}, "values": {"magnetic_order": "ferromagnetic", "kind_of_order_is_decided_in_this_method": false, "net_moment_μB_per_formula_unit": 1.15, "magnetisation_T": 0.12, "site_moments_μB": {"Sc": 0.04, "Ti1": 0.08, "Ti2": 0.19, "Ni1": 0.38, "Ni2": -0.11}, "spin_polarisation_at_fermi_level_percent": 24, "list_of_orders": [{"order": "parallel spins", "energy_meV_per_magnetic_atom": 0}, {"order": "spins opposed in all of the Ni1–Ti2 pairs at 2.63 Å, all of the Ni1–Ni1 pairs at 2.90 Å, none of the Ti2–Ti2 pairs at 4.43 Å and none of the Ni1–Ni1 pairs at 5.79 Å", "energy_meV_per_magnetic_atom": 0.1}, {"order": "spins opposed in 2/3 of the Ni1–Ni1 pairs at 2.90 Å and all at 5.79 Å (no moment on Ti)", "energy_meV_per_magnetic_atom": 6.1}]}, "ground_state": {"method": "r²SCAN", "program": "dft", "energy_above_hull_meV_per_atom": 51}, "notes_on_the_results": {"notes": ["By their coarse meshes of k-points, the list's energies can be several meV off.", "The magnetic order is undecided, since the lowest states are too close to rank with confidence. One of them has opposed spins and no net moment, and the values are for another. DFT often gives a metal weak moments that the real one lacks, so this one's may not be real.", "This is the lowest state found from 19 collinear starts. The list's distances and energies, per magnetic atom, are from rougher runs with fewer k-points, on the structure relaxed from parallel spins. With the two compared states relaxed and with the full k-points, the best other state lies 0.5 meV per magnetic atom higher. The list leaves out further states, from +7.7 up. The atoms that count as magnetic here are half of the Ni."]}}